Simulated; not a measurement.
{"reaction": "Mn(SiH3)(CO)5 → Mn(CO)5 + SiH3", "what": "Loss of SiH3 from pentacarbonyl(silyl)manganese as a radical, in the gas", "ligands": {"SiH3": "silyl", "CO": "carbonyl"}, "about": "Each species is calculated as one uncharged molecule in vacuum, in its lowest form found, whatever its form in a real solid, liquid or vapour. Molecules are chosen to fill series, and some have never been made.", "series": ["Loss of X from Mn(CO)5X as a radical, in the gas"], "method": {"program": "The DFT code, in Gaussian basis sets, with all electrons and scalar relativity (X2C).", "structures": "Shapes, conformers and spins were searched with the learned potential OrbMol-v2. The lowest few of each spin were then relaxed in PBE0-D3(BJ), which also gave the harmonic vibrations. That used x2c-TZVPPall on C and H, and the energies' basis on other atoms.", "energies": "Single points on those structures, each with a search for lower electronic states, in x2c-TZVPPall (quadruple zeta from K on) with added diffuse functions, and with no counterpoise correction. Open shells are unrestricted, and so is a singlet where that lowers it. Each species has the spin that is lowest in ωB97M-V, which is the main method. ωB97M(2) is a double hybrid. Its second-order term can fail badly for a partly filled d shell, above all in the first row.", "CCSD(T)": "On restricted Hartree–Fock orbitals, in x2c-TZVPPall, plus MP2's change on going to x2c-QZVPPall with added diffuse functions. Hf to Hg instead have cc-pwCVTZ-PP and cc-pwCVQZ-PP, with core potentials. The valence is correlated, with any shells just under it, and the rest is frozen. It isn't extrapolated to a complete basis.", "thermal_terms": "An ideal gas at 1 bar, of rigid rotors with PBE0-D3(BJ)'s unscaled harmonic vibrations. The entropy of modes under about 100 cm⁻¹ is damped by Grimme's formula. Only one conformer counts, so entropies and free energies of floppy molecules are rough. All the methods share these terms, and the spin–orbit shift.", "charges_and_bond_orders": "Intrinsic charges and spin populations come from the DFT code's own form of intrinsic atomic orbitals, and bond orders are Wiberg–Mayer indices in similar orbitals.", "spin_orbit_coupling": "Only degenerate radicals' first-order lowering is counted, from their PBE0 orbitals, or for a free atom from the DFT code's built-in PBE atom."}, "check_against_measurements": "This reaction counts as unchecked, as the check had too few cases like it. On 30 measured transition metals' bond enthalpies (nearly all to F, Cl or methyl, and none of them to Zr or Hf), ωB97M-V is off by a mean of 18 kJ/mol (4.8%), and passes the marks that were set beforehand.", "check_of_the_search": "Of 139 random reactions that were searched again, with 2.5 times the effort and other random starts, 0 of 263 species and 2 of 32 saddles came out over 4 kJ/mol lower. The largest fall in a barrier was 41 kJ/mol (13%). The reaction enthalpies moved by a mean of 0.1 kJ/mol (0.04%). That leaves out 1 whose repeat hadn't ended.", "doubts": ["Some of these results are doubtful; see the notes after them."], "products_less_reactants": {"enthalpy_at_298_K_kJ_per_mol": {"ωB97M-V": 264.3, "PBE0-D3(BJ)": 247.6, "r²SCAN-D4": 241.8, "ωB97M(2)": 288.6, "CCSD(T)": 270.3}, "agreement": "The 5 values agree on its sign. They span 47 kJ/mol, or 18% of ωB97M-V's.", "its_parts_kJ_per_mol": {"ωB97M-V electronic energy": 275.5, "spin–orbit shift": 0.0, "PBE0-D3(BJ) zero-point energy": -14.3, "heating to 298 K": 3.0}, "PBE0-D3(BJ)_entropy_at_298_K_J_per_mol_K": 166, "ωB97M-V_Gibbs_energy_at_1_bar_kJ_per_mol": {"298 K": 215, "500 K": 180, "700 K": 146}, "D3(BJ)_dispersion's_part_of_PBE0's_value_kJ_per_mol": 12.4}, "the_broken_bond_in_PBE0-D3(BJ)": {"ligand": "SiH3", "distances_Å": {"Mn–Si": 2.423}, "bond_order": 0.47, "relaxed_force_constant_N_per_m": 127, "ligand's_intrinsic_charge_e": -0.11, "ligand's_Bader_charge_e": 0.05, "electronic_energy_to_part_the_unrelaxed_fragments_kJ_per_mol": 264, "their_relaxation_afterwards_kJ_per_mol": {"the rest": -2, "the ligand": -4}}, "ceilings_on_the_rate": {"method": "A rough ceiling, as no path was searched: the equilibrium constant, times the rate at which the two products would rejoin if every collision of hard spheres 5 Å across did so, and at most kT/h. A barrier to rejoining, a change of spin or the need to line up makes the real rate lower, perhaps by powers of ten. It's the forward rate alone, in the high-pressure limit, so a small molecule at a reactor's pressure can be far slower, and a surface far faster. The rates aren't checked against measurements, and an error of 10 kJ/mol changes one 8-fold at 300 °C. The methods share their entropies, whose error can be tenfold too, and isn't in the spread.", "200 °C": {"log10_of_the_rate_per_s": {"ωB97M-V": -10.5, "PBE0-D3(BJ)": -8.7, "r²SCAN-D4": -8.1, "ωB97M(2)": -13.2, "CCSD(T)": -11.2}, "spread_across_methods_in_powers_of_ten": 5.2, "in_ωB97M-V": {"set_by": "the products' parting", "ΔH_kJ_per_mol": 263, "log10_of_the_prefactor_of_exp(−ΔH/RT)_per_s": 18.5}}, "300 °C": {"log10_of_the_rate_per_s": {"ωB97M-V": -5.5, "PBE0-D3(BJ)": -4.0, "r²SCAN-D4": -3.4, "ωB97M(2)": -7.7, "CCSD(T)": -6.0}, "spread_across_methods_in_powers_of_ten": 4.3, "in_ωB97M-V": {"set_by": "the products' parting", "ΔH_kJ_per_mol": 262, "log10_of_the_prefactor_of_exp(−ΔH/RT)_per_s": 18.4}}, "400 °C": {"log10_of_the_rate_per_s": {"ωB97M-V": -1.9, "PBE0-D3(BJ)": -0.6, "r²SCAN-D4": -0.2, "ωB97M(2)": -3.8, "CCSD(T)": -2.4}, "spread_across_methods_in_powers_of_ten": 3.6, "in_ωB97M-V": {"set_by": "the products' parting", "ΔH_kJ_per_mol": 261, "log10_of_the_prefactor_of_exp(−ΔH/RT)_per_s": 18.3}}}, "species": [{"species": "Mn(SiH3)(CO)5", "name": "pentacarbonyl(silyl)manganese", "formula": "C5H3MnO5Si", "spin": "singlet", "spins_tried": ["singlet", "triplet", "quintet"], "starts_relaxed": {"by the learned potential": 26, "by DFT, until clearly higher": 3}, "in_PBE0-D3(BJ)": {"bonds_to_the_centre": [{"ligand": "SiH3", "count": 1, "distances_Å": {"Mn–Si": 2.423}, "bond_order": 0.47, "relaxed_force_constant_N_per_m": 127, "ligand's_intrinsic_charge_e": -0.11}, {"ligand": "CO", "count": 4, "distances_Å": {"Mn–C": 1.829}, "bond_order": 0.76, "relaxed_force_constant_N_per_m": 277, "ligand's_intrinsic_charge_e": -0.05}, {"ligand": "CO", "count": 1, "distances_Å": {"Mn–C": 1.811}, "bond_order": 0.82, "relaxed_force_constant_N_per_m": 295, "ligand's_intrinsic_charge_e": -0.06}], "angles_degrees": {"C–Mn–C": [89, 90, 96, 168], "C–Mn–Si": [83, 85, 179]}, "centre's_charge_e": {"intrinsic": 0.38, "Bader": 0.78}, "dipole_moment_D": 0.74, "highest_filled_level_eV": -7.92, "orbital_gap_eV": 6.7, "zero_point_energy_kJ_per_mol": 182.5, "entropy_at_298_K_J_per_mol_K": 488, "strongest_harmonic_infrared_bands_[cm⁻¹,km/mol]": [[715, 678], [904, 288], [2117, 3525], [2180, 238], [2200, 333]], "atoms_Å": "Mn 0.000 0.000 0.000; Si -0.909 -2.229 -0.279; H 0.172 -3.246 -0.403; H -1.754 -2.637 0.876; H -1.752 -2.344 -1.501; C 1.165 -0.544 -1.301; O 1.874 -0.906 -2.111; C 0.717 1.649 0.215; O 1.171 2.683 0.351; C -1.317 0.206 1.253; O -2.143 0.310 2.026; C 1.041 -0.825 1.257; O 1.674 -1.364 2.032; C -1.194 0.484 -1.299; O -1.943 0.761 -2.106"}}, {"species": "Mn(CO)5", "name": "pentacarbonylmanganese", "formula": "C5MnO5", "spin": "doublet", "⟨S²⟩_in_ωB97M-V": 0.757, "spins_tried": ["doublet", "quartet"], "starts_relaxed": {"by the learned potential": 21, "by DFT, until clearly higher": 2}, "in_PBE0-D3(BJ)": {"bonds_to_the_centre": [{"ligand": "CO", "count": 4, "distances_Å": {"Mn–C": 1.841}, "bond_order": 0.79, "relaxed_force_constant_N_per_m": 255, "ligand's_intrinsic_charge_e": -0.08}, {"ligand": "CO", "count": 1, "distances_Å": {"Mn–C": 1.802}, "bond_order": 0.86, "relaxed_force_constant_N_per_m": 282, "ligand's_intrinsic_charge_e": -0.11}], "angles_degrees": {"C–Mn–C": [89, 96, 167]}, "centre's_charge_e": {"intrinsic": 0.44, "Bader": 0.93}, "centre's_intrinsic_spin_population": 0.58, "dipole_moment_D": 0.68, "highest_filled_level_eV": -6.46, "orbital_gap_eV": 2.96, "zero_point_energy_kJ_per_mol": 112.8, "entropy_at_298_K_J_per_mol_K": 437, "strongest_harmonic_infrared_bands_[cm⁻¹,km/mol]": [[476, 51], [562, 4], [677, 230], [688, 122], [2100, 4648]], "atoms_Å": "Mn 0.000 0.000 0.000; C 1.681 0.532 -0.528; O 2.715 0.863 -0.866; C -0.829 0.385 -1.553; O -1.353 0.628 -2.535; C -1.492 -0.619 0.882; O -2.421 -0.999 1.416; C -0.251 1.648 0.781; O -0.411 2.669 1.254; C 0.440 -1.736 -0.426; O 0.706 -2.806 -0.701"}}, {"species": "SiH3", "name": "silyl radical", "formula": "H3Si", "smiles": "[SiH3]", "spin": "doublet", "⟨S²⟩_in_ωB97M-V": 0.751}], "notes_on_the_results": {"doubts": ["CCSD(T) is unsure for Mn(CO)5, whose T1 diagnostic is 0.041."]}, "run_times": ["search over shapes, conformers and spins, with the learned potential OrbMol-v2, 3 runs (4 to 15 atoms): 11 to 71 s each on 4 vCPUs (AMD EPYC, Intel Xeon).", "PBE0-D3(BJ) relaxations and vibrations, in the DFT code, 2 runs (11 to 15 atoms): 426 to 1,561 s each on 8 vCPUs (AMD EPYC).", "single points in four functionals, with PBE0's charges and bond orders, in the DFT code, 2 runs (11 to 15 atoms): 73 to 250 s each on 8 vCPUs (AMD EPYC).", "PBE0-D3(BJ) relaxations and vibrations, in the DFT code (4 atoms): 9 s on 4 vCPUs (AMD EPYC).", "single points in four functionals, with PBE0's charges and bond orders, in the DFT code (4 atoms): 11 s on 4 vCPUs (AMD EPYC).", "CCSD(T) in a triple-zeta basis, and MP2 in a quadruple-zeta one, in the DFT code, 2 runs (11 to 15 atoms): 844 to 1,425 s each on 32 vCPUs (AMD EPYC).", "CCSD(T) in a triple-zeta basis, and MP2 in a quadruple-zeta one, in the DFT code, in which at least one calculation stopped for want of memory (11 atoms): 581 s on 16 vCPUs (AMD EPYC).", "CCSD(T) in a triple-zeta basis, and MP2 in a quadruple-zeta one, in the DFT code (4 atoms): 4 s on 4 vCPUs (AMD EPYC).", "PBE0-D3(BJ) single points of the two unrelaxed fragments, in the DFT code (11 atoms): 16 s on 4 vCPUs (AMD EPYC)."]}